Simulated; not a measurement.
{"formula": "BaIn11Sn", "space_group": "C2/m", "property": "Mössbauer parameters", "of": {"nucleus": "119Sn"}, "method": {"name": "r²SCAN", "program": "dft", "known_error": "In our tests its isomer shifts missed 27 measured ones by 0.12 mm/s on average, and its splittings were typically a quarter off, and too large for tin(II)."}, "notes": ["The parameters are for atoms at rest. Velocities are for the γ ray of 23.87 keV. The splitting has the sign of eQVzz, for the excited level's tabulated quadrupole moment Q of −132 mb (Stone, IAEA, INDC(NDS)-0833, 2021).", "The isomer shift is against CaSnO₃ or SnO₂, from the density at the nucleus by a straight line that is fitted to the measured shifts of 27 sites. How well it ranks similar crystals hasn't been tested.", "Spin–orbit coupling is left out, which can move the gradients at and beside In and Sn. In our tests it moved some heavy elements' by next to nothing, and Bi's in Bi₂Se₃ by over half.", "The remaining notes are on the crystal's structure and ground state.", "r²SCAN puts grey tin, the reference for Sn, about 0.1 eV per atom too far below white tin, the metal (against the real difference in Mehl et al., arXiv:2010.07168). So a metal's formation energy can be about 0.1 eV too high for each Sn atom, as our fit to measured intermetallics also finds, with a wide scatter. That changes its energy above the hull only where elemental Sn is a competing phase."], "values": {"sites": {"Sn": {"isomer_shift_mm_per_s": 2.65, "quadrupole_splitting_mm_per_s": 1.01, "Vzz_1e21_V_per_m2": -11.6, "asymmetry": 0.54, "Vzz_axis": "along c"}}}, "structure": {"cell": {"a": 6.284, "b": 16.67, "c": 7.647, "beta": 113.04}, "sites": [["Ba", "2a", 0, 0, 0], ["In", "2d", 0, 0.5, 0.5], ["In", "4e", 0.25, 0.25, 0], ["In", "8j", 0.1034, 0.3896, 0.2177], ["In", "8j", 0.1741, 0.1783, 0.3592], ["Sn", "2c", 0, 0, 0.5]], "relaxed_in": "r²SCAN", "starting_structure": "a calculated one from the Alexandria database"}, "ground_state": {"method": "r²SCAN", "program": "dft", "energy_above_hull_meV_per_atom": 72, "magnetic_order": "none"}, "notes_on_the_results": {"notes": ["By Löwdin's projections, Sn's valence shell holds 1.50 s and 2.41 p electrons, of which the p orbital along the axis of Vzz holds 0.92 electrons, and the two across it 0.75 each on average. These counts move charge from anions to cations, so they compare only between sites with like neighbours, and to about 0.03 electron. In our tests an imbalance of under 0.2 electron followed the gradient poorly. In a few test crystals an s electron was worth about +3.6 mm/s of shift, and a p electron −0.4."]}, "run_times": {"this_property": ["r²SCAN single point with electric field gradients, 2 runs (13 atoms): 15 s (270 k-points) and 30 s (560 k-points) on 16 vCPUs (AMD EPYC).", "r²SCAN single point (13 atoms, 240 k-points): 24 s on 16 vCPUs (AMD EPYC).", "Together these used 18 vCPU-minutes."]}}